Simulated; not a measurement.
{"material": "amorphous Si₀.₇Y₀.₃O₁.₈₅ on GaN", "family": "amorphous insulators on GaN and silicon carbide", "design": {"channel": "GaN", "host": "Si", "guest": "Y", "share": 0.3, "nitrogen": 0}, "what": "one periodic stack of amorphous Si₀.₇Y₀.₃O₁.₈₅ and GaN(0001), with two interfaces", "formula": "Ga120Y12H18N120O83Si28", "method": "Quenched from the melt with the learned potential PET-MAD, and partly relaxed in r²SCAN with the channel's inner planes held. The barriers use this stack's line-up, HSE06 edges for the channel, and dielectric-dependent PBE0 edges for the vibrating glass. The channel is two mirrored halves, whose backs are capped with hydrogen and face each other across a gap.", "check_against_measurements": {"summary": "Barriers for holes were compared with 18 photoemission values from three groups, mostly of simple oxides on GaN. A change of insulator within one group's values was 0.63 eV off, against 1.03 eV for predicting no change, but among the metal oxides alone it was hardly better than predicting no change. Barriers for electrons failed the same check (1.6 eV off, no better than no change), and oxynitrides, the interface's own dipole and the other properties are unchecked.", "properties": {"barrier for holes": {"bar": "missed, with an error in a change of 0.63 eV, where 0.5 was allowed and predicting no change gives 1.03", "least_change_taken_as_resolved": "0.65 eV"}}, "failed": {"barrier for electrons": "an error in a change of 1.63 eV, against a bar of 0.50 and 1.60 for predicting no change"}}, "caveats": ["The hybrid's gaps of these glasses can miss those of real films by about 2 eV either way. Silica's is 9.9 eV against a measured 8.9 (Afanas'ev and Stesmans, 2000), and MgO's barriers on GaN are 2.3 eV for holes and 0.1 for electrons, against a measured 1.2 and 2.8 (Supardan and colleagues, 2019)."], "caution": "Some of these results are doubtful; see the notes after them.", "against_photoemission": "This very pair wasn't compared. In the check's SiO₂ on GaN, the barrier for holes is within 0.1 eV of the median of 2 series of measurements (whose values span 1.2 eV). This design may miss by another amount.", "quench_ps": 13.8, "barriers_ev": {"electrons": 3.617, "holes": 1.041}, "r2scan_gap_at_one_k_point_ev": 1.713, "largest_force_left_ev_angstrom": 0.11, "structure_from_learned_potential": {"lattice_angstrom": [[9.567, 5.524, 0.0], [-9.567, 5.524, 0.0], [0.0, 0.0, 47.567]], "sites_fractional": [["Ga", 0.0023, 0.5021, 0.5877], ["Ga", 0.1722, 0.8315, 0.5906], ["Ga", 0.006, 0.0009, 0.5838], ["Ga", 0.1701, 0.3358, 0.5868], ["Ga", 0.3374, 0.6669, 0.5899], ["Ga", 0.3268, 0.157, 0.5907], ["Ga", 0.4998, 0.5008, 0.5921], ["Ga", 0.6691, 0.829, 0.5894], ["Ga", 0.5049, 0.9942, 0.5913], ["Ga", 0.6677, 0.335, 0.5836], ["Ga", 0.8346, 0.6673, 0.5925], ["Ga", 0.8408, 0.1761, 0.592], ["N", 0.1705, 0.6667, 0.5761], ["N", 0.3412, 0.9989, 0.5767], ["N", 0.1692, 0.1675, 0.5744], ["N", 0.3387, 0.5021, 0.5757], ["N", 0.5052, 0.8328, 0.5752], ["N", 0.4956, 0.3291, 0.5783], ["N", 0.6673, 0.6626, 0.5765], ["N", 0.837, 0.0042, 0.5784], ["N", 0.67, 0.1672, 0.5777], ["N", 0.8328, 0.5026, 0.5754], ["N", 0.004, 0.8325, 0.5767], ["N", 0.0015, 0.3338, 0.5753], ["Ga", 0.1682, 0.6673, 0.5353], ["Ga", 0.3347, 0.9996, 0.5359], ["Ga", 0.168, 0.1676, 0.5339], ["Ga", 0.3352, 0.5017, 0.5352], ["Ga", 0.5001, 0.833, 0.5351], ["Ga", 0.4975, 0.3332, 0.5354], ["Ga", 0.6665, 0.6656, 0.5359], ["Ga", 0.8323, 0.0005, 0.5353], ["Ga", 0.6665, 0.1647, 0.5352], ["Ga", 0.8344, 0.5021, 0.5344], ["Ga", 0.0005, 0.8314, 0.5351], ["Ga", 0.9998, 0.3331, 0.5348], ["N", 0.0, 0.5, 0.5218], ["N", 0.1667, 0.8333, 0.5218], ["N", 0.0, 0.0, 0.5218], ["N", 0.1667, 0.3333, 0.5218], ["N", 0.3333, 0.6667, 0.5218], ["N", 0.3333, 0.1667, 0.5218], ["N", 0.5, 0.5, 0.5218], ["N", 0.6667, 0.8333, 0.5218], ["N", 0.5, 0.0, 0.5218], ["N", 0.6667, 0.3333, 0.5218], ["N", 0.8333, 0.6667, 0.5218], ["N", 0.8333, 0.1667, 0.5218], ["Ga", 0.0, 0.5, 0.4806], ["Ga", 0.1667, 0.8333, 0.4806], ["Ga", 0.0, 0.0, 0.4806], ["Ga", 0.1667, 0.3333, 0.4806], ["Ga", 0.3333, 0.6667, 0.4806], ["Ga", 0.3333, 0.1667, 0.4806], ["Ga", 0.5, 0.5, 0.4806], ["Ga", 0.6667, 0.8333, 0.4806], ["Ga", 0.5, 0.0, 0.4806], ["Ga", 0.6667, 0.3333, 0.4806], ["Ga", 0.8333, 0.6667, 0.4806], ["Ga", 0.8333, 0.1667, 0.4806], ["N", 0.1667, 0.6667, 0.4672], ["N", 0.3333, 1.0, 0.4672], ["N", 0.1667, 0.1667, 0.4672], ["N", 0.3333, 0.5, 0.4672], ["N", 0.5, 0.8333, 0.4672], ["N", 0.5, 0.3333, 0.4672], ["N", 0.6667, 0.6667, 0.4672], ["N", 0.8333, 1.0, 0.4672], ["N", 0.6667, 0.1667, 0.4672], ["N", 0.8333, 0.5, 0.4672], ["N", 0.0, 0.8333, 0.4672], ["N", 1.0, 0.3333, 0.4672], ["Ga", 0.1667, 0.6667, 0.4261], ["Ga", 0.3333, 1.0, 0.4261], ["Ga", 0.1667, 0.1667, 0.4261], ["Ga", 0.3333, 0.5, 0.4261], ["Ga", 0.5, 0.8333, 0.4261], ["Ga", 0.5, 0.3333, 0.4261], ["Ga", 0.6667, 0.6667, 0.4261], ["Ga", 0.8333, 1.0, 0.4261], ["Ga", 0.6667, 0.1667, 0.4261], ["Ga", 0.8333, 0.5, 0.4261], ["Ga", 0.0, 0.8333, 0.4261], ["Ga", 1.0, 0.3333, 0.4261], ["N", 0.0, 0.5, 0.4126], ["N", 0.1667, 0.8333, 0.4126], ["N", 0.0, 0.0, 0.4126], ["N", 0.1667, 0.3333, 0.4126], ["N", 0.3333, 0.6667, 0.4126], ["N", 0.3333, 0.1667, 0.4126], ["N", 0.5, 0.5, 0.4126], ["N", 0.6667, 0.8333, 0.4126], ["N", 0.5, 0.0, 0.4126], ["N", 0.6667, 0.3333, 0.4126], ["N", 0.8333, 0.6667, 0.4126], ["N", 0.8333, 0.1667, 0.4126], ["Ga", 0.0, 0.5, 0.3714], ["Ga", 0.1667, 0.8333, 0.3714], ["Ga", 0.0, 0.0, 0.3714], ["Ga", 0.1667, 0.3333, 0.3714], ["Ga", 0.3333, 0.6667, 0.3714], ["Ga", 0.3333, 0.1667, 0.3714], ["Ga", 0.5, 0.5, 0.3714], ["Ga", 0.6667, 0.8333, 0.3714], ["Ga", 0.5, 0.0, 0.3714], ["Ga", 0.6667, 0.3333, 0.3714], ["Ga", 0.8333, 0.6667, 0.3714], ["Ga", 0.8333, 0.1667, 0.3714], ["N", 0.1667, 0.6667, 0.358], ["N", 0.3333, 1.0, 0.358], ["N", 0.1667, 0.1667, 0.358], ["N", 0.3333, 0.5, 0.358], ["N", 0.5, 0.8333, 0.358], ["N", 0.5, 0.3333, 0.358], ["N", 0.6667, 0.6667, 0.358], ["N", 0.8333, 1.0, 0.358], ["N", 0.6667, 0.1667, 0.358], ["N", 0.8333, 0.5, 0.358], ["N", 0.0, 0.8333, 0.358], ["N", 1.0, 0.3333, 0.358], ["H", 0.3333, 1.0, 0.3365], ["H", 0.1667, 0.1667, 0.3365], ["H", 0.3333, 0.5, 0.3365], ["H", 0.5, 0.8333, 0.3365], ["H", 0.6667, 0.6667, 0.3365], ["H", 0.6667, 0.1667, 0.3365], ["H", 0.8333, 0.5, 0.3365], ["H", 0.0, 0.8333, 0.3365], ["H", 1.0, 0.3333, 0.3365], ["Ga", 0.9938, 0.4933, 0.0001], ["Ga", 0.1664, 0.8294, 0.9976], ["Ga", 0.9982, 0.9968, 0.0004], ["Ga", 0.1623, 0.3384, 0.9975], ["Ga", 0.3321, 0.6672, 0.9992], ["Ga", 0.3273, 0.1641, 0.0025], ["Ga", 0.4934, 0.4975, 0.0019], ["Ga", 0.6635, 0.8266, 0.0024], ["Ga", 0.497, 0.9983, 0.0022], ["Ga", 0.6597, 0.3284, 0.0002], ["Ga", 0.8264, 0.6601, 0.9991], ["Ga", 0.8266, 0.1541, 0.0002], ["N", 0.1615, 0.6615, 0.0128], ["N", 0.3279, 0.9961, 0.0145], ["N", 0.1619, 0.1694, 0.0124], ["N", 0.3273, 0.4996, 0.0135], ["N", 0.5007, 0.8333, 0.014], ["N", 0.4963, 0.3316, 0.0141], ["N", 0.6637, 0.662, 0.015], ["N", 0.8311, 0.9916, 0.0151], ["N", 0.6648, 0.1648, 0.0135], ["N", 0.8274, 0.4947, 0.0128], ["N", 0.9982, 0.8274, 0.0115], ["N", 0.992, 0.3246, 0.013], ["Ga", 0.1662, 0.6664, 0.054], ["Ga", 0.332, 0.9988, 0.055], ["Ga", 0.1656, 0.1678, 0.0542], ["Ga", 0.3319, 0.5, 0.0544], ["Ga", 0.5001, 0.833, 0.055], ["Ga", 0.5002, 0.3335, 0.055], ["Ga", 0.667, 0.6663, 0.0553], ["Ga", 0.8333, 0.9991, 0.0553], ["Ga", 0.6671, 0.1668, 0.0547], ["Ga", 0.8328, 0.4995, 0.0542], ["Ga", 0.0002, 0.8322, 0.0537], ["Ga", 0.9994, 0.332, 0.0541], ["N", 0.0, 0.5, 0.0681], ["N", 0.1667, 0.8333, 0.0681], ["N", 0.0, 0.0, 0.0681], ["N", 0.1667, 0.3333, 0.0681], ["N", 0.3333, 0.6667, 0.0681], ["N", 0.3333, 0.1667, 0.0681], ["N", 0.5, 0.5, 0.0681], ["N", 0.6667, 0.8333, 0.0681], ["N", 0.5, 0.0, 0.0681], ["N", 0.6667, 0.3333, 0.0681], ["N", 0.8333, 0.6667, 0.0681], ["N", 0.8333, 0.1667, 0.0681], ["Ga", 0.0, 0.5, 0.1092], ["Ga", 0.1667, 0.8333, 0.1092], ["Ga", 0.0, 0.0, 0.1092], ["Ga", 0.1667, 0.3333, 0.1092], ["Ga", 0.3333, 0.6667, 0.1092], ["Ga", 0.3333, 0.1667, 0.1092], ["Ga", 0.5, 0.5, 0.1092], ["Ga", 0.6667, 0.8333, 0.1092], ["Ga", 0.5, 0.0, 0.1092], ["Ga", 0.6667, 0.3333, 0.1092], ["Ga", 0.8333, 0.6667, 0.1092], ["Ga", 0.8333, 0.1667, 0.1092], ["N", 0.1667, 0.6667, 0.1227], ["N", 0.3333, 1.0, 0.1227], ["N", 0.1667, 0.1667, 0.1227], ["N", 0.3333, 0.5, 0.1227], ["N", 0.5, 0.8333, 0.1227], ["N", 0.5, 0.3333, 0.1227], ["N", 0.6667, 0.6667, 0.1227], ["N", 0.8333, 1.0, 0.1227], ["N", 0.6667, 0.1667, 0.1227], ["N", 0.8333, 0.5, 0.1227], ["N", 0.0, 0.8333, 0.1227], ["N", 1.0, 0.3333, 0.1227], ["Ga", 0.1667, 0.6667, 0.1638], ["Ga", 0.3333, 1.0, 0.1638], ["Ga", 0.1667, 0.1667, 0.1638], ["Ga", 0.3333, 0.5, 0.1638], ["Ga", 0.5, 0.8333, 0.1638], ["Ga", 0.5, 0.3333, 0.1638], ["Ga", 0.6667, 0.6667, 0.1638], ["Ga", 0.8333, 1.0, 0.1638], ["Ga", 0.6667, 0.1667, 0.1638], ["Ga", 0.8333, 0.5, 0.1638], ["Ga", 0.0, 0.8333, 0.1638], ["Ga", 1.0, 0.3333, 0.1638], ["N", 0.0, 0.5, 0.1773], ["N", 0.1667, 0.8333, 0.1773], ["N", 0.0, 0.0, 0.1773], ["N", 0.1667, 0.3333, 0.1773], ["N", 0.3333, 0.6667, 0.1773], ["N", 0.3333, 0.1667, 0.1773], ["N", 0.5, 0.5, 0.1773], ["N", 0.6667, 0.8333, 0.1773], ["N", 0.5, 0.0, 0.1773], ["N", 0.6667, 0.3333, 0.1773], ["N", 0.8333, 0.6667, 0.1773], ["N", 0.8333, 0.1667, 0.1773], ["Ga", 0.0, 0.5, 0.2184], ["Ga", 0.1667, 0.8333, 0.2184], ["Ga", 0.0, 0.0, 0.2184], ["Ga", 0.1667, 0.3333, 0.2184], ["Ga", 0.3333, 0.6667, 0.2184], ["Ga", 0.3333, 0.1667, 0.2184], ["Ga", 0.5, 0.5, 0.2184], ["Ga", 0.6667, 0.8333, 0.2184], ["Ga", 0.5, 0.0, 0.2184], ["Ga", 0.6667, 0.3333, 0.2184], ["Ga", 0.8333, 0.6667, 0.2184], ["Ga", 0.8333, 0.1667, 0.2184], ["N", 0.1667, 0.6667, 0.2319], ["N", 0.3333, 1.0, 0.2319], ["N", 0.1667, 0.1667, 0.2319], ["N", 0.3333, 0.5, 0.2319], ["N", 0.5, 0.8333, 0.2319], ["N", 0.5, 0.3333, 0.2319], ["N", 0.6667, 0.6667, 0.2319], ["N", 0.8333, 1.0, 0.2319], ["N", 0.6667, 0.1667, 0.2319], ["N", 0.8333, 0.5, 0.2319], ["N", 0.0, 0.8333, 0.2319], ["N", 1.0, 0.3333, 0.2319], ["H", 0.3333, 1.0, 0.2533], ["H", 0.1667, 0.1667, 0.2533], ["H", 0.3333, 0.5, 0.2533], ["H", 0.5, 0.8333, 0.2533], ["H", 0.6667, 0.6667, 0.2533], ["H", 0.6667, 0.1667, 0.2533], ["H", 0.8333, 0.5, 0.2533], ["H", 0.0, 0.8333, 0.2533], ["H", 1.0, 0.3333, 0.2533], ["O", 0.1922, 0.8361, 0.6283], ["Y", 0.749, 0.7138, 0.665], ["O", 0.3088, 0.0073, 0.863], ["O", 0.8225, 0.9554, 0.9177], ["O", 0.8612, 0.9327, 0.6807], ["O", 0.5349, 0.761, 0.8436], ["O", 0.9764, 0.1848, 0.8434], ["O", 0.508, 0.4952, 0.6305], ["O", 0.4789, 0.2941, 0.6638], ["O", 0.368, 0.162, 0.7116], ["O", 0.8455, 0.6995, 0.7051], ["O", 0.7004, 0.1843, 0.9045], ["O", 0.0431, 0.5745, 0.7466], ["Si", 0.4693, 0.1529, 0.9504], ["O", 0.4259, 0.5411, 0.8113], ["Y", 0.2161, 0.1299, 0.9189], ["O", 0.8536, 0.655, 0.8613], ["Y", 0.4741, 0.9674, 0.7779], ["Si", 0.6353, 0.2867, 0.8197], ["O", 0.2541, 0.8169, 0.7637], ["O", 0.0952, 0.1919, 0.8966], ["O", 0.4687, 0.5558, 0.7602], ["O", 0.7685, 0.4092, 0.8356], ["O", 0.5523, 0.8318, 0.673], ["Si", 0.8788, 0.715, 0.7369], ["Si", 0.764, 0.2807, 0.6971], ["Si", 0.4502, 0.1629, 0.6839], ["O", 0.7975, 0.8829, 0.8663], ["O", 0.6598, 0.8206, 0.6282], ["O", 0.3896, 0.3436, 0.8974], ["O", 0.0918, 0.8582, 0.8338], ["Si", 0.8244, 0.9698, 0.9508], ["Si", 0.3631, 0.1112, 0.8351], ["O", 0.5266, 0.1993, 0.8456], ["O", 0.0416, 0.0586, 0.8029], ["Si", 0.9294, 0.3735, 0.6469], ["O", 0.5023, 0.7952, 0.7848], ["O", 0.8306, 0.1828, 0.6979], ["Y", 0.1957, 0.2945, 0.8594], ["O", 0.2596, 0.1162, 0.762], ["Si", 0.0504, 0.6101, 0.8986], ["O", 0.2869, 0.3241, 0.7358], ["Si", 0.2455, 0.1631, 0.7306], ["O", 0.1663, 0.3842, 0.9597], ["Si", 0.4477, 0.5936, 0.8452], ["O", 0.9082, 0.1865, 0.7888], ["O", 0.4308, 0.1394, 0.9181], ["Y", 0.8614, 0.7827, 0.8958], ["Si", 0.6419, 0.6338, 0.9502], ["O", 0.9717, 0.4628, 0.962], ["Si", 0.2121, 0.6607, 0.7532], ["O", 0.2954, 0.516, 0.858], ["Si", 0.7758, 0.1996, 0.7796], ["O", 0.2511, 0.5787, 0.7779], ["O", 0.0597, 0.1583, 0.6639], ["Si", 0.5117, 0.8152, 0.6403], ["O", 0.9747, 0.8474, 0.754], ["O", 0.56, 0.3336, 0.7969], ["O", 0.7736, 0.6216, 0.9615], ["O", 0.9765, 0.9953, 0.9617], ["Si", 0.1528, 0.3206, 0.6559], ["O", 0.4963, 0.5279, 0.9641], ["O", 0.0988, 0.0737, 0.7135], ["O", 0.3055, 0.2189, 0.8304], ["Y", 0.5078, 0.0363, 0.8866], ["Si", 0.0702, 0.426, 0.9409], ["O", 0.3731, 0.686, 0.6277], ["Si", 0.544, 0.4686, 0.8913], ["O", 0.0923, 0.9384, 0.6666], ["O", 0.3376, 0.1643, 0.9636], ["O", 0.8028, 0.3897, 0.722], ["O", 0.6705, 0.1004, 0.7561], ["O", 0.2005, 0.8408, 0.9593], ["Si", 0.8771, 0.4729, 0.7502], ["O", 0.6702, 0.4268, 0.8879], ["O", 0.666, 0.1676, 0.8064], ["Y", 0.8649, 0.1333, 0.8887], ["O", 0.2506, 0.1001, 0.6255], ["Si", 0.4601, 0.4296, 0.6613], ["O", 0.5425, 0.9705, 0.6285], ["O", 0.2932, 0.6531, 0.7256], ["O", 0.1395, 0.5586, 0.9182], ["O", 0.8557, 0.2138, 0.631], ["Y", 0.7468, 0.0357, 0.6664], ["Si", 0.224, 0.9714, 0.6462], ["Y", 0.7916, 0.3763, 0.9256], ["O", 0.3019, 0.3917, 0.6729], ["O", 0.8364, 0.6831, 0.6293], ["O", 0.1494, 0.7339, 0.8771], ["O", 0.5463, 0.5436, 0.8617], ["Si", 0.6898, 0.8989, 0.8466], ["O", 0.3633, 0.7264, 0.963], ["Si", 0.808, 0.4968, 0.8644], ["O", 0.1912, 0.338, 0.6237], ["Y", 0.1205, 0.9263, 0.79], ["O", 0.5962, 0.1741, 0.6926], ["O", 0.6905, 0.8041, 0.961], ["Y", 0.3864, 0.532, 0.7171], ["Y", 0.3782, 0.3323, 0.7838], ["O", 0.3515, 0.0258, 0.807], ["O", 0.8412, 0.3675, 0.7756], ["O", 0.0893, 0.9296, 0.891], ["Si", 0.0297, 0.0239, 0.6829], ["O", 0.9492, 0.3026, 0.9227], ["O", 0.6617, 0.0131, 0.8621], ["Si", 0.3403, 0.8422, 0.9474], ["O", 0.8131, 0.3715, 0.6676], ["O", 0.0653, 0.3955, 0.6646], ["Si", 0.144, 0.8701, 0.865], ["O", 0.3829, 0.8669, 0.9155], ["O", 0.3601, 0.0206, 0.6663], ["Si", 0.418, 0.6306, 0.7833], ["O", 0.4684, 0.0088, 0.9626], ["O", 0.7822, 0.0769, 0.9646], ["O", 0.7674, 0.9595, 0.8167], ["O", 0.9284, 0.4698, 0.8798], ["O", 0.9748, 0.4946, 0.6246], ["O", 0.9401, 0.6333, 0.9166], ["O", 0.8113, 0.5744, 0.7554], ["Si", 0.9273, 0.0942, 0.8137], ["O", 0.5506, 0.5471, 0.6847], ["O", 0.6193, 0.2851, 0.9608], ["O", 0.6269, 0.6049, 0.9156]]}, "structure_after_r2scan": {"lattice_angstrom": [[9.567, 5.524, 0.0], [-9.567, 5.524, 0.0], [0.0, 0.0, 47.567]], "sites_fractional": [["Ga", 0.0029, 0.5019, 0.5878], ["Ga", 0.1694, 0.8282, 0.5909], ["Ga", 0.0216, 0.0055, 0.5896], ["Ga", 0.1708, 0.3381, 0.5867], ["Ga", 0.3392, 0.6681, 0.5898], ["Ga", 0.3199, 0.1552, 0.5896], ["Ga", 0.5017, 0.5023, 0.5906], ["Ga", 0.6734, 0.8315, 0.5906], ["Ga", 0.506, 0.9951, 0.5917], ["Ga", 0.6681, 0.3344, 0.584], ["Ga", 0.8369, 0.6717, 0.5924], ["Ga", 0.8425, 0.1741, 0.5926], ["N", 0.1718, 0.6665, 0.576], ["N", 0.3404, 0.9985, 0.5776], ["N", 0.1705, 0.173, 0.5734], ["N", 0.3393, 0.5037, 0.5755], ["N", 0.5084, 0.8349, 0.5756], ["N", 0.4947, 0.3269, 0.5783], ["N", 0.6691, 0.6653, 0.5763], ["N", 0.8451, 0.0048, 0.58], ["N", 0.6713, 0.1667, 0.5779], ["N", 0.8331, 0.5035, 0.5761], ["N", 0.0062, 0.834, 0.5762], ["N", 0.0007, 0.3337, 0.5754], ["Ga", 0.1683, 0.6675, 0.5353], ["Ga", 0.3345, 0.9991, 0.5361], ["Ga", 0.1665, 0.1671, 0.5338], ["Ga", 0.3347, 0.5015, 0.5351], ["Ga", 0.5009, 0.8332, 0.5354], ["Ga", 0.4972, 0.3326, 0.5354], ["Ga", 0.6673, 0.6669, 0.5358], ["Ga", 0.8353, 0.0007, 0.5367], ["Ga", 0.6669, 0.1644, 0.5355], ["Ga", 0.8346, 0.5028, 0.5348], ["Ga", 0.0007, 0.8331, 0.5356], ["Ga", 0.9996, 0.3328, 0.5349], ["N", 0.0, 0.5, 0.5218], ["N", 0.1667, 0.8333, 0.5218], ["N", 0.0, 0.0, 0.5218], ["N", 0.1667, 0.3333, 0.5218], ["N", 0.3333, 0.6667, 0.5218], ["N", 0.3333, 0.1667, 0.5218], ["N", 0.5, 0.5, 0.5218], ["N", 0.6667, 0.8333, 0.5218], ["N", 0.5, 0.0, 0.5218], ["N", 0.6667, 0.3333, 0.5218], ["N", 0.8333, 0.6667, 0.5218], ["N", 0.8333, 0.1667, 0.5218], ["Ga", 0.0, 0.5, 0.4806], ["Ga", 0.1667, 0.8333, 0.4806], ["Ga", 0.0, 0.0, 0.4806], ["Ga", 0.1667, 0.3333, 0.4806], ["Ga", 0.3333, 0.6667, 0.4806], ["Ga", 0.3333, 0.1667, 0.4806], ["Ga", 0.5, 0.5, 0.4806], ["Ga", 0.6667, 0.8333, 0.4806], ["Ga", 0.5, 0.0, 0.4806], ["Ga", 0.6667, 0.3333, 0.4806], ["Ga", 0.8333, 0.6667, 0.4806], ["Ga", 0.8333, 0.1667, 0.4806], ["N", 0.1667, 0.6667, 0.4672], ["N", 0.3333, 1.0, 0.4672], ["N", 0.1667, 0.1667, 0.4672], ["N", 0.3333, 0.5, 0.4672], ["N", 0.5, 0.8333, 0.4672], ["N", 0.5, 0.3333, 0.4672], ["N", 0.6667, 0.6667, 0.4672], ["N", 0.8333, 1.0, 0.4672], ["N", 0.6667, 0.1667, 0.4672], ["N", 0.8333, 0.5, 0.4672], ["N", 0.0, 0.8333, 0.4672], ["N", 1.0, 0.3333, 0.4672], ["Ga", 0.1667, 0.6667, 0.4261], ["Ga", 0.3333, 1.0, 0.4261], ["Ga", 0.1667, 0.1667, 0.4261], ["Ga", 0.3333, 0.5, 0.4261], ["Ga", 0.5, 0.8333, 0.4261], ["Ga", 0.5, 0.3333, 0.4261], ["Ga", 0.6667, 0.6667, 0.4261], ["Ga", 0.8333, 1.0, 0.4261], ["Ga", 0.6667, 0.1667, 0.4261], ["Ga", 0.8333, 0.5, 0.4261], ["Ga", 0.0, 0.8333, 0.4261], ["Ga", 1.0, 0.3333, 0.4261], ["N", 0.0, 0.5, 0.4126], ["N", 0.1667, 0.8333, 0.4126], ["N", 0.0, 0.0, 0.4126], ["N", 0.1667, 0.3333, 0.4126], ["N", 0.3333, 0.6667, 0.4126], ["N", 0.3333, 0.1667, 0.4126], ["N", 0.5, 0.5, 0.4126], ["N", 0.6667, 0.8333, 0.4126], ["N", 0.5, 0.0, 0.4126], ["N", 0.6667, 0.3333, 0.4126], ["N", 0.8333, 0.6667, 0.4126], ["N", 0.8333, 0.1667, 0.4126], ["Ga", 0.0, 0.5, 0.3714], ["Ga", 0.1667, 0.8333, 0.3714], ["Ga", 0.0, 0.0, 0.3714], ["Ga", 0.1667, 0.3333, 0.3714], ["Ga", 0.3333, 0.6667, 0.3714], ["Ga", 0.3333, 0.1667, 0.3714], ["Ga", 0.5, 0.5, 0.3714], ["Ga", 0.6667, 0.8333, 0.3714], ["Ga", 0.5, 0.0, 0.3714], ["Ga", 0.6667, 0.3333, 0.3714], ["Ga", 0.8333, 0.6667, 0.3714], ["Ga", 0.8333, 0.1667, 0.3714], ["N", 0.1667, 0.6667, 0.358], ["N", 0.3333, 1.0, 0.358], ["N", 0.1667, 0.1667, 0.358], ["N", 0.3333, 0.5, 0.358], ["N", 0.5, 0.8333, 0.358], ["N", 0.5, 0.3333, 0.358], ["N", 0.6667, 0.6667, 0.358], ["N", 0.8333, 1.0, 0.358], ["N", 0.6667, 0.1667, 0.358], ["N", 0.8333, 0.5, 0.358], ["N", 0.0, 0.8333, 0.358], ["N", 1.0, 0.3333, 0.358], ["H", 0.3333, 1.0, 0.3365], ["H", 0.1667, 0.1667, 0.3365], ["H", 0.3333, 0.5, 0.3365], ["H", 0.5, 0.8333, 0.3365], ["H", 0.6667, 0.6667, 0.3365], ["H", 0.6667, 0.1667, 0.3365], ["H", 0.8333, 0.5, 0.3365], ["H", 0.0, 0.8333, 0.3365], ["H", 1.0, 0.3333, 0.3365], ["Ga", 0.9936, 0.4949, 0.9996], ["Ga", 0.1662, 0.8307, 0.9978], ["Ga", 0.9981, 0.9994, 0.0004], ["Ga", 0.1623, 0.3404, 0.9971], ["Ga", 0.3327, 0.6695, 0.9991], ["Ga", 0.3269, 0.166, 0.0021], ["Ga", 0.4943, 0.5002, 0.0013], ["Ga", 0.6642, 0.8296, 0.0025], ["Ga", 0.4968, 0.0005, 0.0018], ["Ga", 0.6593, 0.3301, 0.9996], ["Ga", 0.8267, 0.6624, 0.9992], ["Ga", 0.8263, 0.1572, 0.0005], ["N", 0.1615, 0.6624, 0.0128], ["N", 0.3282, 0.9984, 0.0144], ["N", 0.1622, 0.1717, 0.0125], ["N", 0.3278, 0.5014, 0.0132], ["N", 0.5011, 0.836, 0.014], ["N", 0.4966, 0.334, 0.0138], ["N", 0.6638, 0.6646, 0.015], ["N", 0.831, 0.9943, 0.0152], ["N", 0.6641, 0.1669, 0.0135], ["N", 0.8273, 0.4962, 0.0126], ["N", 0.9983, 0.8298, 0.0116], ["N", 0.9928, 0.327, 0.013], ["Ga", 0.166, 0.6663, 0.0538], ["Ga", 0.332, 0.9991, 0.0548], ["Ga", 0.1657, 0.1683, 0.054], ["Ga", 0.3319, 0.5001, 0.0541], ["Ga", 0.5001, 0.8335, 0.0549], ["Ga", 0.5002, 0.3339, 0.0547], ["Ga", 0.6668, 0.6665, 0.0552], ["Ga", 0.8332, 0.9993, 0.0553], ["Ga", 0.6667, 0.167, 0.0546], ["Ga", 0.8326, 0.4995, 0.054], ["Ga", 0.0002, 0.8325, 0.0536], ["Ga", 0.9996, 0.3324, 0.054], ["N", 0.0, 0.5, 0.0681], ["N", 0.1667, 0.8333, 0.0681], ["N", 0.0, 0.0, 0.0681], ["N", 0.1667, 0.3333, 0.0681], ["N", 0.3333, 0.6667, 0.0681], ["N", 0.3333, 0.1667, 0.0681], ["N", 0.5, 0.5, 0.0681], ["N", 0.6667, 0.8333, 0.0681], ["N", 0.5, 0.0, 0.0681], ["N", 0.6667, 0.3333, 0.0681], ["N", 0.8333, 0.6667, 0.0681], ["N", 0.8333, 0.1667, 0.0681], ["Ga", 0.0, 0.5, 0.1092], ["Ga", 0.1667, 0.8333, 0.1092], ["Ga", 0.0, 0.0, 0.1092], ["Ga", 0.1667, 0.3333, 0.1092], ["Ga", 0.3333, 0.6667, 0.1092], ["Ga", 0.3333, 0.1667, 0.1092], ["Ga", 0.5, 0.5, 0.1092], ["Ga", 0.6667, 0.8333, 0.1092], ["Ga", 0.5, 0.0, 0.1092], ["Ga", 0.6667, 0.3333, 0.1092], ["Ga", 0.8333, 0.6667, 0.1092], ["Ga", 0.8333, 0.1667, 0.1092], ["N", 0.1667, 0.6667, 0.1227], ["N", 0.3333, 1.0, 0.1227], ["N", 0.1667, 0.1667, 0.1227], ["N", 0.3333, 0.5, 0.1227], ["N", 0.5, 0.8333, 0.1227], ["N", 0.5, 0.3333, 0.1227], ["N", 0.6667, 0.6667, 0.1227], ["N", 0.8333, 1.0, 0.1227], ["N", 0.6667, 0.1667, 0.1227], ["N", 0.8333, 0.5, 0.1227], ["N", 0.0, 0.8333, 0.1227], ["N", 1.0, 0.3333, 0.1227], ["Ga", 0.1667, 0.6667, 0.1638], ["Ga", 0.3333, 1.0, 0.1638], ["Ga", 0.1667, 0.1667, 0.1638], ["Ga", 0.3333, 0.5, 0.1638], ["Ga", 0.5, 0.8333, 0.1638], ["Ga", 0.5, 0.3333, 0.1638], ["Ga", 0.6667, 0.6667, 0.1638], ["Ga", 0.8333, 1.0, 0.1638], ["Ga", 0.6667, 0.1667, 0.1638], ["Ga", 0.8333, 0.5, 0.1638], ["Ga", 0.0, 0.8333, 0.1638], ["Ga", 1.0, 0.3333, 0.1638], ["N", 0.0, 0.5, 0.1773], ["N", 0.1667, 0.8333, 0.1773], ["N", 0.0, 0.0, 0.1773], ["N", 0.1667, 0.3333, 0.1773], ["N", 0.3333, 0.6667, 0.1773], ["N", 0.3333, 0.1667, 0.1773], ["N", 0.5, 0.5, 0.1773], ["N", 0.6667, 0.8333, 0.1773], ["N", 0.5, 0.0, 0.1773], ["N", 0.6667, 0.3333, 0.1773], ["N", 0.8333, 0.6667, 0.1773], ["N", 0.8333, 0.1667, 0.1773], ["Ga", 0.0, 0.5, 0.2184], ["Ga", 0.1667, 0.8333, 0.2184], ["Ga", 0.0, 0.0, 0.2184], ["Ga", 0.1667, 0.3333, 0.2184], ["Ga", 0.3333, 0.6667, 0.2184], ["Ga", 0.3333, 0.1667, 0.2184], ["Ga", 0.5, 0.5, 0.2184], ["Ga", 0.6667, 0.8333, 0.2184], ["Ga", 0.5, 0.0, 0.2184], ["Ga", 0.6667, 0.3333, 0.2184], ["Ga", 0.8333, 0.6667, 0.2184], ["Ga", 0.8333, 0.1667, 0.2184], ["N", 0.1667, 0.6667, 0.2319], ["N", 0.3333, 1.0, 0.2319], ["N", 0.1667, 0.1667, 0.2319], ["N", 0.3333, 0.5, 0.2319], ["N", 0.5, 0.8333, 0.2319], ["N", 0.5, 0.3333, 0.2319], ["N", 0.6667, 0.6667, 0.2319], ["N", 0.8333, 1.0, 0.2319], ["N", 0.6667, 0.1667, 0.2319], ["N", 0.8333, 0.5, 0.2319], ["N", 0.0, 0.8333, 0.2319], ["N", 1.0, 0.3333, 0.2319], ["H", 0.3333, 1.0, 0.2533], ["H", 0.1667, 0.1667, 0.2533], ["H", 0.3333, 0.5, 0.2533], ["H", 0.5, 0.8333, 0.2533], ["H", 0.6667, 0.6667, 0.2533], ["H", 0.6667, 0.1667, 0.2533], ["H", 0.8333, 0.5, 0.2533], ["H", 0.0, 0.8333, 0.2533], ["H", 1.0, 0.3333, 0.2533], ["O", 0.1718, 0.8231, 0.629], ["Y", 0.7738, 0.7459, 0.6657], ["O", 0.3129, 0.0232, 0.8634], ["O", 0.8262, 0.9683, 0.9179], ["O", 0.8673, 0.9758, 0.6779], ["O", 0.5309, 0.7521, 0.8446], ["O", 0.9261, 0.2054, 0.8404], ["O", 0.5131, 0.4999, 0.6283], ["O", 0.456, 0.3046, 0.6651], ["O", 0.3535, 0.1413, 0.7112], ["O", 0.8481, 0.7523, 0.7102], ["O", 0.6991, 0.1888, 0.9042], ["O", 0.0366, 0.5587, 0.7408], ["Si", 0.4653, 0.1567, 0.95], ["O", 0.417, 0.5403, 0.8104], ["Y", 0.2279, 0.1679, 0.9158], ["O", 0.8497, 0.6666, 0.862], ["Y", 0.4444, 0.9591, 0.7762], ["Si", 0.6412, 0.3004, 0.8194], ["O", 0.2387, 0.8072, 0.7599], ["O", 0.0976, 0.1985, 0.8871], ["O", 0.4707, 0.5688, 0.7597], ["O", 0.7722, 0.4235, 0.8356], ["O", 0.5386, 0.8303, 0.674], ["Si", 0.8791, 0.7495, 0.7419], ["Si", 0.7482, 0.2954, 0.6956], ["Si", 0.4314, 0.1664, 0.6816], ["O", 0.8009, 0.8988, 0.8661], ["O", 0.6557, 0.8221, 0.6295], ["O", 0.4087, 0.368, 0.9052], ["O", 0.085, 0.8874, 0.8371], ["Si", 0.825, 0.9794, 0.9509], ["Si", 0.3668, 0.1211, 0.8346], ["O", 0.5292, 0.2117, 0.8446], ["O", 0.0421, 0.1112, 0.8089], ["Si", 0.9276, 0.3713, 0.6471], ["O", 0.486, 0.7973, 0.786], ["O", 0.8134, 0.1974, 0.7], ["Y", 0.1533, 0.2816, 0.8469], ["O", 0.2573, 0.1323, 0.7627], ["Si", 0.0522, 0.6237, 0.8988], ["O", 0.304, 0.3345, 0.7309], ["Si", 0.2449, 0.168, 0.7302], ["O", 0.1652, 0.3861, 0.9591], ["Si", 0.4385, 0.5845, 0.8451], ["O", 0.873, 0.1677, 0.7825], ["O", 0.4268, 0.1419, 0.9177], ["Y", 0.8695, 0.8005, 0.8963], ["Si", 0.6465, 0.6438, 0.95], ["O", 0.9687, 0.4608, 0.9617], ["Si", 0.2025, 0.6532, 0.7497], ["O", 0.2833, 0.5021, 0.8562], ["Si", 0.7505, 0.2014, 0.7753], ["O", 0.2418, 0.5737, 0.7754], ["O", 0.1222, 0.1853, 0.6689], ["Si", 0.5063, 0.8132, 0.6409], ["O", 0.9503, 0.8712, 0.763], ["O", 0.5708, 0.3512, 0.7962], ["O", 0.7752, 0.6279, 0.9617], ["O", 0.9753, 0.0044, 0.9622], ["Si", 0.1655, 0.3362, 0.6567], ["O", 0.5007, 0.5367, 0.9638], ["O", 0.089, 0.0676, 0.7166], ["O", 0.3058, 0.2233, 0.827], ["Y", 0.5037, 0.0388, 0.8873], ["Si", 0.0708, 0.4307, 0.94], ["O", 0.3692, 0.6846, 0.6276], ["Si", 0.5523, 0.4832, 0.8927], ["O", 0.0657, 0.927, 0.668], ["O", 0.336, 0.1699, 0.9635], ["O", 0.7726, 0.4091, 0.719], ["O", 0.6322, 0.1053, 0.7535], ["O", 0.1985, 0.8371, 0.9599], ["Si", 0.8716, 0.4828, 0.7464], ["O", 0.6745, 0.4367, 0.8885], ["O", 0.6666, 0.1805, 0.8053], ["Y", 0.8589, 0.1375, 0.887], ["O", 0.1812, 0.0599, 0.6198], ["Si", 0.4698, 0.4551, 0.66], ["O", 0.5346, 0.9693, 0.6295], ["O", 0.2932, 0.6532, 0.7231], ["O", 0.1379, 0.5681, 0.9186], ["O", 0.8473, 0.2108, 0.6319], ["Y", 0.7162, 0.0451, 0.6688], ["Si", 0.1878, 0.9571, 0.6451], ["Y", 0.7926, 0.3802, 0.925], ["O", 0.3199, 0.4437, 0.67], ["O", 0.8449, 0.7054, 0.6288], ["O", 0.1501, 0.7485, 0.8769], ["O", 0.5375, 0.5355, 0.8617], ["Si", 0.681, 0.8963, 0.8469], ["O", 0.3669, 0.7308, 0.9631], ["Si", 0.8094, 0.5096, 0.8648], ["O", 0.1801, 0.3316, 0.6239], ["Y", 0.1101, 0.9683, 0.7954], ["O", 0.5836, 0.1805, 0.6867], ["O", 0.6938, 0.8124, 0.9612], ["Y", 0.4043, 0.552, 0.7157], ["Y", 0.3949, 0.3513, 0.7819], ["O", 0.3422, 0.0236, 0.8076], ["O", 0.8281, 0.3688, 0.7703], ["O", 0.0983, 0.9455, 0.8941], ["Si", 0.0316, 0.0385, 0.6847], ["O", 0.9543, 0.3069, 0.9213], ["O", 0.6466, 0.0067, 0.862], ["Si", 0.3396, 0.8442, 0.9475], ["O", 0.8115, 0.3815, 0.6661], ["O", 0.0553, 0.3834, 0.6661], ["Si", 0.1484, 0.8901, 0.8672], ["O", 0.3815, 0.8678, 0.9156], ["O", 0.3393, 0.0388, 0.6603], ["Si", 0.4084, 0.6335, 0.783], ["O", 0.4651, 0.0126, 0.9623], ["O", 0.7804, 0.0845, 0.9647], ["O", 0.753, 0.9554, 0.8161], ["O", 0.931, 0.4842, 0.8799], ["O", 0.9842, 0.4938, 0.6249], ["O", 0.9438, 0.6491, 0.9167], ["O", 0.8316, 0.6004, 0.7556], ["Si", 0.894, 0.1072, 0.8123], ["O", 0.5735, 0.5705, 0.6822], ["O", 0.618, 0.2875, 0.9603], ["O", 0.6381, 0.6249, 0.9153]]}, "definitions": "The barrier for holes is the channel's valence edge less the insulator's, and that for electrons is the insulator's conduction edge less the channel's. By our own rule, the glass's valence edge passes over one filled level for every 20 anions, which in oxides usually puts it 0.2 to 0.7 eV under the highest, and with nitrogen can put it further. Its conduction edge passes over up to as many empty levels that are spread over fewer than ten atoms.", "notes_on_the_results": {"known_limit": "Against 12 measured cases on GaN and SiC, ten of this method's conduction edges were within about 0.8 eV, as often high as low. MgO's was about 3 eV too low, and that of an oxide of Al and Ti 1.5 eV too high. So a change in the barrier for electrons between insulators was no better than predicting none. "}, "run_times": ["r²SCAN and HSE06 on the channel's crystal (4 atoms): 11 s on 16 vCPUs (Intel Xeon).", "melt, quench and vibrations of the glass with PET-MAD, 6 runs (114 atoms): 1,018 to 1,078 s each on 4 vCPUs (Intel Xeon).", "r²SCAN relaxation of the glass in the DFT code, 6 runs (114 atoms): 362 to 572 s each on 16 vCPUs (AMD EPYC, Intel Xeon).", "levels of the glass in the DFT code, once with HSE06 and twice with dielectric-dependent PBE0, 6 runs (114 atoms): 192 to 746 s each on 16 vCPUs (AMD EPYC, Intel Xeon).", "melt and quench of the insulator on the channel with PET-MAD, 10 runs (291 atoms): 843 to 1,923 s each on 16 vCPUs (AMD EPYC, Intel Xeon).", "r²SCAN relaxation of the stack in the DFT code, 10 runs (381 atoms): 262 to 551 s each on 16 vCPUs (AMD EPYC, Intel Xeon)."]}